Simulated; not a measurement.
{"formula": "NaAl(PO4)F", "space_group": "C2/c", "property": "Bader charges", "method": {"name": "r²SCAN, with Bader's analysis of the density", "program": "our DFT code", "known_error": "In our tests on over 100 crystals, our DFT code's and VASP's mean charges of an element differed by 0.01 e in the median, and by about 0.3 e at most, in perchlorates, where our DFT code's match a calculation with all the electrons."}, "notes": ["A Bader charge is not an oxidation state: in a salt it's usually smaller, and in an alloy it also counts how the atoms share the space.", "Our own script averages the atoms' charges, and gives any maximum of the density on a bond between two like atoms of a non-metal or metalloid to those atoms.", "The remaining notes are on the crystal's structure and ground state.", "The gap in r²SCAN is typically 20 to 30% too narrow, by our tests."], "values": {"mean_charges_e": {"Na": 0.89, "Al": 2.63, "P": 3.9, "O": -1.63, "F": -0.91}, "mean_basin_volumes_Å3": {"Na": 7.7, "Al": 3.1, "P": 2.7, "O": 14.3, "F": 11.5}}, "structure": {"cell": {"a": 6.414, "b": 8.228, "c": 6.879, "beta": 115.46}, "sites": [["Na", "4e", 0, 0.332, 0.25], ["Al", "4a", 0, 0, 0], ["P", "4e", 0, 0.6828, 0.25], ["O", "8f", 0.0947, 0.2095, 0.6217], ["O", "8f", 0.1916, 0.43, 0.9027], ["F", "4e", 0, 0.07, 0.25]], "relaxed_in": "r²SCAN", "starting_structure": "a measured one from the Crystallography Open Database"}, "ground_state": {"method": "r²SCAN", "program": "our DFT code", "energy_above_hull_meV_per_atom": 0, "magnetic_order": "none"}, "run_times": {"this_property": ["Our DFT code, r²SCAN single point with Bader charges (16 atoms, 294 k-points): 9 s on 16 vCPUs (AMD EPYC)."]}}